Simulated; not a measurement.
{"formula": "PdRhGeO6", "space_group": "P4_2nm", "property": "electric field gradients and quadrupole couplings", "method": {"name": "r²SCAN", "program": "dft", "known_error": "In our tests on 74 crystals, none a known magnet or with a U, 83 quadrupole couplings lay typically 10% from the measured ones, but small ones can be far off, and in four salts with nearly degenerate d orbitals Fe's Mössbauer splittings were mostly 1.6 to 3 times too large."}, "notes": ["The gradients are for atoms at rest. Vzz is the tensor's principal value of largest size. A coupling is the size of eQVzz/h, for the isotope's tabulated quadrupole moment Q (Stone, IAEA, INDC(NDS)-0833, 2021). A site's number counts its element's sites in the structure's order.", "The gradients are those of the magnetic state, whose order, uneven filling of the orbitals or slight distortion can give a site a gradient or an asymmetry that the structure's symmetry forbids. Where it makes a site's atoms differ, the largest is given. An NQR line leaves out the hyperfine field of that order, which would split it.", "The remaining notes are on the crystal's structure and ground state.", "r²SCAN can choose the wrong magnetic order, or give one to a crystal that really has none."], "caution": "The crystal's structure or ground state is in some doubt; see the notes after the results.", "values": {"sites": {"Pd": {"Vzz_1e21_V_per_m2": null}, "Rh": {"Vzz_1e21_V_per_m2": -11.2, "asymmetry": 0.26}, "Ge": {"Vzz_1e21_V_per_m2": 3.38, "asymmetry": 0.39, "isotope": "73Ge", "quadrupole_coupling_size_MHz": 16.0, "highest_NQR_line_MHz": 2.64}, "O1": {"Vzz_1e21_V_per_m2": -15.4, "asymmetry": 0.31, "Vzz_axis": "at right angles to c", "isotope": "17O", "quadrupole_coupling_size_MHz": 9.51, "highest_NQR_line_MHz": 2.8}, "O2": {"Vzz_1e21_V_per_m2": -13.3, "asymmetry": 0.23, "Vzz_axis": "at right angles to c", "isotope": "17O", "quadrupole_coupling_size_MHz": 8.23, "highest_NQR_line_MHz": 2.44}, "O3": {"Vzz_1e21_V_per_m2": -14.9, "asymmetry": 0.26, "Vzz_axis": "at right angles to c", "isotope": "17O", "quadrupole_coupling_size_MHz": 9.23, "highest_NQR_line_MHz": 2.74}}}, "structure": {"cell": {"a": 4.471, "c": 9.109}, "sites": [["Pd", "2a", 0, 0, 0], ["Rh", "2a", 0, 0, 0.3344], ["Ge", "2a", 0, 0, 0.6661], ["O", "4c", 0.1887, 0.1887, 0.5062], ["O", "4c", 0.1928, 0.1928, 0.827], ["O", "4c", 0.2014, 0.2014, 0.168]], "relaxed_in": "r²SCAN", "starting_structure": "a calculated one from the Alexandria database"}, "ground_state": {"method": "r²SCAN", "program": "dft", "energy_above_hull_meV_per_atom": 39, "magnetic_order": "ferromagnetic"}, "notes_on_the_results": {"notes": ["In 10²¹ V/m², Vzz comes out as −3.32 (asymmetry 0.78) at Pd. That isn't given as a value, since it's what is left of large parts that cancel, on which our codes have disagreed.", "By Löwdin's projections, O1's p orbital along the axis of Vzz holds 1.88 electrons, and the two across it 1.53 each on average; O2's p orbital along the axis of Vzz holds 1.83 electrons, and the two across it 1.53 each on average; O3's p orbital along the axis of Vzz holds 1.87 electrons, and the two across it 1.53 each on average. These counts move charge from anions to cations, so they compare only between sites with like neighbours, and to about 0.03 electron. In our tests such counts followed large changes of a gradient, but not always those of about 10%.", "The remaining notes are on the crystal's structure and ground state.", "Without a U, the gap in r²SCAN of a compound with moments on an open d shell can be several times too narrow.", "The ground state leaves out spin–orbit coupling, which is strong on Rh, and can change or remove the moments, and with them the order and any gap."]}, "run_times": {"this_property": ["r²SCAN single point with electric field gradients (18 atoms, 288 k-points, spin-polarised): 23 s on 16 vCPUs (AMD EPYC).", "r²SCAN single point (18 atoms, 288 k-points, spin-polarised): 22 s on 16 vCPUs (AMD EPYC).", "Together these used 12 vCPU-minutes."]}}